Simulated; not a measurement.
{"formula": "C18H28CuN6O10", "space_group": "P-1", "property": "orbital make-up of the electronic states", "method": {"name": "r²SCAN+rVV10, with Löwdin's projections of the states", "program": "our DFT code", "known_error": "In our tests on 61 crystals, our DFT code and VASP agreed within 0.05 eV on a centre and 1 point on a share nine times in ten, but another choice of orbitals often changes a share by 10 to 60% of itself, and typically moves a centre by 0.1 eV, or by 0.3 for an early metal's d and 0.7 for a metal's p."}, "notes": ["Our DFT code projects the states on free atoms' orbitals, made orthogonal by Löwdin's method, and our own script averages over energy, so counts and shares are approximate.", "A shell's centre is the mean energy of the middle 80% of its filled states, over all its element's atoms, and its marks are the means around their 10% and 90% points. Its count includes its share of the bonds, so a formally empty shell has one too.", "Energies are from the valence-band top, and states are counted down to −12 eV. A shell may have gaps between its marks, so its centre is a mean and needn't be a level. Weight in a distant band can pull a mark far out, and the centre too.", "The shares of the highest filled and the lowest empty state are means over any states that are degenerate with them. Those within 0.3 eV can differ, since a flatter band nearby can outweigh that state.", "The rest of the states lies in shells that aren't named, such as most elements' outer s, or in no orbital, as between the atoms. Most metals' empty p shells aren't projected on, so their neighbours' counts and shares take in part of that weight.", "The remaining notes are on the crystal's structure and ground state.", "Without a U, the gap in r²SCAN+rVV10 of a compound with moments on an open d shell can be several times too narrow.", "r²SCAN+rVV10 can choose the wrong magnetic order, or give one to a crystal that really has none."], "caution": "Some of these results are doubtful; see the notes after them.", "values": {"filled_shells": {"N 2p": {"electrons_per_atom": 3.3, "centre_eV": -6.8, "lower_mark_eV": -9.8, "upper_mark_eV": -2.7}, "H 1s": {"electrons_per_atom": 0.6, "centre_eV": -7.02, "lower_mark_eV": -10.7, "upper_mark_eV": -3.9}, "Cu 3d": {"electrons_per_atom": 9.3, "centre_eV": -2.16, "lower_mark_eV": -4.5, "upper_mark_eV": -0.8}, "C 2p": {"electrons_per_atom": 2.7, "centre_eV": -6.19, "lower_mark_eV": -10.5, "upper_mark_eV": -2.7}, "O 2p": {"electrons_per_atom": 4.6, "centre_eV": -4.63, "lower_mark_eV": -9.2, "upper_mark_eV": -2.1}}, "shares_within_0.3_eV_of_the_valence_band_top_percent": {"N 2p": 51, "Cu 3d": 34, "H 1s": 3, "C 2p": 2, "O 2p": 1, "the rest": 9}, "shares_within_0.3_eV_of_the_conduction_band_bottom_percent": {"O 2p": 42, "C 2p": 32, "N 2p": 23, "the rest": 3}, "shares_of_the_highest_filled_state_percent": {"N 2p": 51, "Cu 3d": 34, "H 1s": 3, "C 2p": 2, "O 2p": 1, "the rest": 8}, "shares_of_the_lowest_empty_state_percent": {"O 2p": 39, "C 2p": 37, "N 2p": 21, "H 1s": 1, "the rest": 3}, "other_spins_edge_below_the_valence_band_top_eV": 0.5, "other_spins_edge_above_the_conduction_band_bottom_eV": 0.0, "top_and_bottom_have_opposite_spins": false}, "structure": {"cell": {"a": 6.043, "b": 6.921, "c": 15.521, "alpha": 99.83, "beta": 97.65, "gamma": 116.42}, "sites": [["N", "2i", 0.014, 0.2243, 0.4335], ["N", "2i", 0.2292, 0.2212, 0.1172], ["N", "2i", 0.2427, 0.1408, 0.9252], ["H", "2i", 0.2022, 0.7002, 0.0702], ["H", "2i", 0.2047, 1.0084, 0.2004], ["H", "2i", 0.2067, 0.2543, 0.2554], ["H", "2i", 0.1951, 0.657, 0.9661], ["H", "2i", 0.2194, 0.8669, 0.8359], ["H", "2i", 0.2327, 0.0785, 0.7845], ["H", "2i", 0.2199, 0.3667, 0.1218], ["H", "2i", 0.252, 0.2896, 0.9205], ["H", "2i", 0.3923, 0.747, 0.3376], ["H", "2i", 0.3848, 0.8145, 0.5017], ["H", "2i", 0.407, 0.3805, 0.5721], ["H", "2i", 0.4171, 0.2659, 0.1237], ["H", "2i", 0.4004, 0.457, 0.7351], ["H", "2i", 0.4219, 0.1696, 0.9526], ["Cu", "1a", 0, 0, 0], ["C", "2i", 0.0103, 0.2747, 0.5286], ["C", "2i", 0.004, 0.3632, 0.7077], ["C", "2i", -0.0006, 0.4162, 0.8056], ["C", "2i", 0.1354, 0.1268, 0.1916], ["C", "2i", 0.1529, -0.0103, 0.8339], ["C", "2i", 0.2186, 0.7167, 0.3586], ["C", "2i", 0.2167, 0.7581, 0.4489], ["C", "2i", 0.234, 0.352, 0.593], ["C", "2i", 0.2296, 0.3969, 0.683], ["O", "2i", 0.179, 0.8285, 0.6229], ["O", "2i", 0.213, 0.6349, 0.176], ["O", "2i", 0.2108, 0.2362, 0.4152], ["O", "2i", 0.2096, 0.5095, 0.8631], ["O", "2i", 0.2259, 0.7715, 0.0201]], "relaxed_in": "r²SCAN+rVV10", "starting_structure": "a measured one from the Crystallography Open Database"}, "ground_state": {"method": "r²SCAN+rVV10", "program": "our DFT code", "energy_above_hull_meV_per_atom": 254, "magnetic_order": "ferromagnetic", "kind_of_order_is_decided_in_this_method": false}, "notes_on_the_results": {"notes": ["What a shell has below the lowest energy that is counted, as in the 2s bands of N, O and F, is left out, so its count can be short. That limit may run through a band here, so the marks and centres of H 1s and C 2p may depend on it.", "The remaining notes are on the crystal's structure and ground state.", "The magnetic order is undecided, since the lowest states are too close to rank with confidence."]}, "run_times": {"this_property": ["Our DFT code, r²SCAN+rVV10 single point with density of states (63 atoms, 90 k-points, 360-point k-mesh for the density of states, spin-polarised): 16 min on 16 vCPUs (AMD EPYC)."]}}